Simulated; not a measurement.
{"formula": "Rb2S5", "space_group": "P2_12_12_1", "property": "relaxed structure and formation energy", "method": {"name": "r²SCAN+rVV10", "program": "dft", "known_error": "On compounds with a large volume per atom in our tests, it missed measured formation enthalpies by 0.06 eV per atom and volumes by 1.7% on average. Its competing phases and elements may have used one too. Put on one zero, their energies agreed within 0.13 meV per atom in nine of ten, but about one magnetic run in fifty ended in another state."}, "notes": ["A learned potential took the relaxation's first steps, and DFT finished it. No distortion of lower symmetry was looked for, except any that an order of spins or orbitals brings, so the crystal may be unstable against one.", "The hull is built from a list of measured and predicted phases of these elements, in the same method. Most of those were relaxed by a learned potential and then loosely by DFT, which in a few left the potential's cell as it was.", "A label such as Rb1 counts that element's sites, in the structure's order.", "The formation energy is relative to bcc Rb and orthorhombic S₈.", "The gap in r²SCAN+rVV10 is typically 20 to 30% too narrow, by our tests."], "caution": "Some of these results are doubtful; see the notes after them.", "values": {"formation_energy_eV_per_atom": -0.74, "energy_above_hull_meV_per_atom": 0, "cohesive_energy_eV_per_atom": 3.18, "band_gap_eV": 1.96, "gap_is_direct": false, "least_direct_gap_eV": 2.01, "density_g_per_cm3": 2.83, "volume_Å3_per_atom": 27.77, "magnetic_order": "none", "dimensions_of_bonding": 3, "is_polar": false, "nearest_neighbours_Å": {"S–S": 2.05, "Rb–S": 3.27}, "neighbours": {"Rb1": "10 S at 3.27 to 3.58 Å [1 more S at 4.06 Å]", "Rb2": "10 S at 3.37 to 3.80 Å [1 more S at 3.94 Å]", "S1": "1 S at 2.05 Å and 5 Rb at 3.27 to 3.53 Å", "S2": "2 S at 2.08 and 2.09 Å (108° apart) and 1 Rb at 3.57 Å", "S3 and S5": "2 S at 2.05 to 2.09 Å (111° apart) and 4 Rb at 3.40 to 3.80 Å", "S4": "1 S at 2.05 Å and 6 Rb at 3.38 to 3.66 Å"}, "shortest_distances_of_other_pairs_Å": {"Rb–Rb": 3.94}, "lowest_mixture_of_other_formulas": [{"formula": "RbS3", "space_group": "P-1", "share_of_atoms": 0.762, "formation_energy_eV_per_atom": -0.645, "structure_is_by_analogy": true}, {"formula": "Rb2S3", "space_group": "Cmc2_1", "share_of_atoms": 0.238, "formation_energy_eV_per_atom": -0.976, "structure_is_from": "the Materials Project"}], "energy_above_that_mixture_meV_per_atom": -17}, "measured": ["Measured at an unlisted temperature: a = 6.633 Å, b = 6.837 Å and c = 17.845 Å (Böttcher, Zeitschrift für Kristallographie 150, 65, 1979; COD 8103534). The relaxed volume is 3.9% smaller. In the measured cell, the relaxed fractional coordinates put every atom within 0.13 Å of its measured place.", "Measured: density 2.628 g/cm³ (288 K).", "Measured: density 2.67 g/cm³.", "Measured: density 2.618 g/cm³ (orthorhombic).", "Measured: volume 28.90 Å³/atom (diffraction)."], "structure": {"cell": {"a": 6.551, "b": 6.833, "c": 17.374}, "sites": [["Rb", "4a", 0.0783, 0.2532, 0.1607], ["Rb", "4a", 0.1108, 0.4192, 0.5152], ["S", "4a", 0.05, 0.7567, 0.1574], ["S", "4a", 0.0585, 0.6121, 0.8042], ["S", "4a", 0.0711, 0.3705, 0.8771], ["S", "4a", 0.088, 0.9212, 0.5233], ["S", "4a", 0.25, 0.8285, 0.8486]], "relaxed_in": "r²SCAN+rVV10", "before_relaxation": {"source": "a measured one from the Crystallography Open Database", "space_group": "P2_12_12_1", "cell": {"a": 6.633, "b": 6.837, "c": 17.845}, "sites": [["Rb", "4a", 0.0763, 0.2462, 0.1643], ["Rb", "4a", 0.1179, 0.4198, 0.515], ["S", "4a", 0.0341, 0.748, 0.1554], ["S", "4a", 0.0556, 0.6184, 0.8062], ["S", "4a", 0.0703, 0.3698, 0.8762], ["S", "4a", 0.0894, 0.9188, 0.5295], ["S", "4a", 0.2384, 0.829, 0.8522]]}}, "notes_on_the_results": {"notes": ["Learned potentials relaxed some other structures of this formula and put them higher, and DFT didn't calculate them, so one may still be lower.", "No moments survive from a start with parallel spins.", "The band gap is indirect, from the zone-boundary point k = (0, 0.5, 0) to a point near k = (0, 0.19, 0). At their nearest, the two edges' k-points lie 0.29 Å⁻¹ apart. The least direct gap lies at a point near k = (0.08, 0, 0). Here k is in the reciprocal axes of the conventional cell."]}, "run_times": {"relaxation_and_ground_state": ["r²SCAN+rVV10 single point, 2 runs (28 atoms): 71 s (60 k-points) and 75 s (12 k-points, spin-polarised) on 4 vCPUs (Intel Xeon).", "r²SCAN+rVV10 relaxation (28 atoms, 12 k-points, 7 steps): 22 s on 16 vCPUs (Intel Xeon).", "r²SCAN+rVV10 single point with band energies, 3 runs (28 atoms, 12 k-points): from 53 s (bands at 8 k-points) to 74 s (bands at 33 k-points) on 4 vCPUs (Intel Xeon), summing to 3.0 min.", "Together these used 28 vCPU-minutes."]}}